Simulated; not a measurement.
{"material": "amorphous SiO₂/largely crystalline HfO₂ with an oxide layer of 75% Rb and 25% U", "family": "dipole layers between amorphous silica and largely crystalline hafnia", "design": {"dopant": "Rb", "codopant": "U", "share": 25}, "added_cations_1e14_per_cm2": {"Rb": 5.44, "U": 1.81}, "method": "Learned potentials made this structure. NEP89 quenched the two films, and PET-MAD relaxed them, and then, with every mass set to 25 u, melted the middle of the stack at 5000 K, held it at 3200 K for 4.5 ps, cooled it to 1400 K in 9 ps and then to 100 K, and relaxed it. r²SCAN at 500 eV (PAW, Γ point, dipole correction) then relaxed it for up to 12 steps, towards 0.12 eV/Å. Atoms tagged 0 stayed where the potentials put them, and those tagged 2 moved as one body. The undoped stacks' and crystalline oxides' values were calculated beforehand in the DFT code, with the same PAW files. A threshold shift is the vacuum step of a blank, which is the same stack with a layer of HfO₂, less this stack's.", "check_against_measurements": "This method missed its check: for six elements, differences between mean shifts were 0.32 V off, where 0.25 was allowed and predicting no change gives 0.44. That supports a large change's direction, and not its size. The other quantities are unchecked. No measured shift was compared for Rb. No measured shift was compared for U.", "limits": "There is no silicon channel, gate metal or fixed charge, and the layer was put at the interface by hand. The potentials have no explicit long-range electrostatics. PET-MAD's energies favour large dipoles more than r²SCAN's do, so it probably exaggerates differences between layers. The slab's free faces can set its gap. The melt's height is fixed by an assumed volume for each oxide, which the added thickness mostly repeats.", "note": "This is one small glass. Its step scatters from glass to glass by 0.6 to 1.2 V, depending on the layer, so only the mean of many is a prediction. A state's shares are as the DFT code divides it among the atoms, and another division would give other shares.", "zero_of_the_shifts": "The blank only adds HfO₂ to HfO₂, which should shift nothing, yet its vacuum step lies 0.26 ± 0.05 V from that of the stack with no layer, for an unknown cause. So the zero of these shifts is unsure by about that much, and those from the blank were mostly more negative than the measured ones.", "threshold_shift_of_all_cells_V": {"mean": -1.321, "standard_error": 0.109, "cells": 113, "mean_from_the_stack_with_no_layer": -1.048}, "r2SCAN": {"vacuum_step_hafnia_less_silica_eV": -1.561, "slab_gap_eV": 1.439, "highest_filled_state_shares": {"O": 0.93, "Si": 0.05, "Hf": 0.0, "Rb": 0.01, "U": 0.0}, "lowest_empty_state_shares": {"O": 0.09, "Si": 0.0, "Hf": 0.0, "Rb": 0.0, "U": 0.91}, "threshold_shift_V": 0.459, "largest_force_left_eV_per_angstrom": 0.092, "dopants": {"Rb": {"effective_coordination_number": 5.26, "oxygen_bond_angstrom": 2.918, "share_of_its_oxygens_on_Si": 0.52, "share_of_its_oxygens_on_Hf": 0.4}, "U": {"effective_coordination_number": 4.07, "oxygen_bond_angstrom": 1.985, "share_of_its_oxygens_on_Si": 0.11, "share_of_its_oxygens_on_Hf": 0.67}}, "Si_O_Si_bridges": 46, "oxygens_on_one_Si": 4, "O_O_bonds": 0}, "structure_from_the_learned_potentials": {"cell_angstrom": [10.5, 10.5, 30.0], "elements": "O Si O Si O O Si Si O Si O Si O O O O Si O O O O Si Si O O O Si O O O O O Si O O O O Si O O O O Si O O Si Si Si O O O Si O O Si O O O O O O Si Si O O O O O Si Si Si Si O O O O O Hf O Hf O Hf O O O O Hf O O O Hf O O O Hf Hf O O O O O Hf O O O Hf O O O O O Hf Hf Hf Hf Hf Hf O O Hf O O O O Hf Hf O Hf O O Hf O Hf O O O O Hf Hf Hf O O O O O Rb Rb O Rb U O O O Rb O U Rb O Rb O O", "tags": "11000111100000111010100001100110101010001001010000001100100111111111110012121112111122121221121111122122122212211212212221221212222211112212121111111111111111111", "positions_angstrom": [[3.507, 10.209, 12.756], [8.864, 0.559, 13.042], [5.775, 4.204, 5.71], [0.482, 7.724, 6.354], [7.397, 4.171, 7.72], [2.809, 3.701, 10.104], [6.553, 9.973, 11.736], [3.995, 8.61, 12.47], [8.209, 1.761, 12.215], [7.151, 4.893, 6.273], [1.87, 5.605, 8.589], [2.647, 4.184, 8.599], [4.549, 8.046, 6.611], [10.038, 4.964, 7.585], [7.044, 2.554, 9.826], [7.69, 5.292, 9.776], [6.54, 6.419, 9.873], [0.224, 9.252, 5.809], [7.534, 7.713, 9.926], [6.677, 8.81, 7.724], [7.812, 9.83, 12.777], [1.114, 0.074, 6.262], [10.056, 5.0, 5.954], [2.691, 8.866, 8.515], [0.391, 0.531, 7.63], [1.302, 1.983, 11.366], [2.371, 3.206, 11.6], [0.072, 7.45, 7.929], [1.223, 1.496, 5.481], [10.239, 6.002, 10.125], [3.749, 0.28, 10.251], [8.544, 4.627, 5.449], [2.774, 9.461, 10.015], [0.797, 4.043, 5.473], [3.696, 2.353, 12.12], [3.434, 2.932, 5.765], [9.03, 0.944, 14.579], [5.918, 7.465, 7.242], [4.088, 4.281, 7.864], [10.306, 6.548, 5.471], [6.415, 5.657, 14.012], [8.363, 1.619, 7.815], [0.286, 5.98, 8.61], [9.816, 1.126, 9.937], [2.669, 10.062, 6.315], [7.768, 2.934, 11.219], [9.507, 0.617, 8.437], [7.537, 9.067, 9.07], [5.611, 6.534, 8.535], [2.092, 7.518, 6.302], [8.942, 9.605, 8.542], [4.738, 3.371, 6.667], [10.275, 0.126, 12.373], [1.278, 9.949, 10.399], [7.131, 2.637, 8.205], [1.788, 3.089, 7.727], [8.375, 5.953, 12.185], [5.706, 2.26, 7.438], [6.842, 6.506, 6.305], [6.784, 3.844, 12.138], [6.96, 10.116, 10.166], [0.46, 0.698, 10.999], [6.771, 5.456, 12.507], [5.835, 6.137, 11.304], [1.922, 4.288, 12.615], [3.256, 8.29, 11.021], [5.6, 8.732, 12.093], [5.727, 0.843, 12.02], [4.119, 0.856, 11.763], [8.952, 5.315, 10.786], [1.808, 2.898, 6.089], [3.081, 8.616, 6.949], [0.852, 2.25, 15.598], [1.984, 8.937, 24.547], [9.015, 0.009, 20.884], [5.484, 8.935, 24.543], [0.075, 6.958, 15.564], [0.209, 6.829, 20.423], [8.968, 7.892, 20.652], [3.735, 2.538, 24.109], [4.561, 3.206, 17.339], [3.873, 1.278, 20.39], [3.792, 5.594, 18.894], [1.909, 5.492, 20.821], [3.737, 4.007, 22.718], [7.236, 4.006, 22.727], [5.238, 4.114, 19.124], [1.993, 6.494, 24.491], [1.956, 0.438, 20.783], [0.234, 4.01, 22.73], [7.233, 2.533, 24.113], [1.962, 5.035, 17.073], [5.513, 7.732, 20.149], [8.983, 6.493, 24.498], [9.108, 4.027, 19.118], [0.061, 1.408, 20.465], [1.668, 0.086, 16.749], [0.471, 3.243, 19.833], [2.486, 8.134, 17.379], [1.988, 3.686, 24.539], [7.238, 1.281, 22.527], [8.87, 9.179, 19.0], [3.742, 6.535, 22.532], [0.226, 1.284, 22.532], [0.18, 8.126, 18.656], [5.487, 5.124, 23.015], [0.232, 9.256, 22.733], [7.237, 6.534, 22.536], [0.119, 5.571, 18.765], [3.733, 9.255, 22.726], [8.982, 3.684, 24.547], [2.013, 4.348, 18.974], [3.812, 6.825, 20.473], [3.735, 7.786, 24.119], [1.877, 9.498, 18.678], [0.234, 7.789, 24.126], [8.984, 5.125, 23.022], [3.435, 3.191, 19.955], [5.485, 1.241, 24.479], [7.234, 7.786, 24.123], [3.733, 1.28, 22.527], [5.753, 2.326, 19.823], [7.236, 9.253, 22.728], [5.486, 6.491, 24.492], [1.016, 6.77, 17.158], [0.232, 2.537, 24.117], [5.421, 0.077, 20.961], [5.485, 10.369, 23.01], [0.236, 6.536, 22.541], [8.982, 8.936, 24.551], [1.982, 10.372, 23.015], [5.482, 3.683, 24.539], [7.251, 6.656, 20.214], [9.204, 10.022, 16.882], [7.35, 10.449, 18.792], [8.649, 2.463, 20.252], [1.982, 1.245, 24.483], [8.982, 10.373, 23.016], [7.169, 1.037, 20.381], [1.987, 5.126, 23.017], [3.612, 7.735, 13.686], [8.98, 1.242, 24.49], [1.92, 2.451, 17.962], [5.473, 5.262, 20.89], [7.188, 4.868, 18.908], [1.384, 9.074, 14.299], [3.635, 5.296, 14.49], [2.196, 8.071, 20.219], [6.552, 2.788, 14.825], [3.18, 1.696, 16.805], [7.724, 7.633, 18.491], [9.236, 2.817, 17.445], [9.06, 5.357, 20.819], [10.301, 4.512, 14.122], [4.381, 0.908, 15.686], [10.172, 1.124, 16.52], [5.387, 8.81, 17.438], [3.576, 0.27, 18.642], [8.025, 7.76, 14.919], [0.133, 0.257, 18.832], [9.196, 3.735, 11.028]]}, "structure_after_r2SCAN": {"cell_angstrom": [10.5, 10.5, 30.0], "elements": "O Si O Si O O Si Si O Si O Si O O O O Si O O O O Si Si O O O Si O O O O O Si O O O O Si O O O O Si O O Si Si Si O O O Si O O Si O O O O O O Si Si O O O O O Si Si Si Si O O O O O Hf O Hf O Hf O O O O Hf O O O Hf O O O Hf Hf O O O O O Hf O O O Hf O O O O O Hf Hf Hf Hf Hf Hf O O Hf O O O O Hf Hf O Hf O O Hf O Hf O O O O Hf Hf Hf O O O O O Rb Rb O Rb U O O O Rb O U Rb O Rb O O", "tags": "11000111100000111010100001100110101010001001010000001100100111111111110012121112111122121221121111122122122212211212212221221212222211112212121111111111111111111", "positions_angstrom": [[3.434, 10.179, 12.751], [8.759, 0.462, 12.943], [5.775, 4.204, 5.71], [0.482, 7.724, 6.354], [7.397, 4.171, 7.72], [2.804, 3.703, 10.113], [6.467, 9.915, 11.636], [3.922, 8.584, 12.477], [8.146, 1.722, 12.186], [7.151, 4.893, 6.273], [1.87, 5.605, 8.589], [2.647, 4.184, 8.599], [4.549, 8.046, 6.611], [10.038, 4.964, 7.585], [7.024, 2.543, 9.815], [7.698, 5.314, 9.752], [6.535, 6.422, 9.869], [0.224, 9.252, 5.809], [7.512, 7.733, 9.959], [6.677, 8.81, 7.724], [7.798, 9.707, 12.551], [1.114, 0.074, 6.262], [10.056, 5.0, 5.954], [2.691, 8.866, 8.515], [0.391, 0.531, 7.63], [1.298, 1.978, 11.354], [2.369, 3.199, 11.605], [0.072, 7.45, 7.929], [1.223, 1.496, 5.481], [10.228, 5.988, 10.132], [3.708, 0.242, 10.255], [8.544, 4.627, 5.449], [2.72, 9.434, 10.022], [0.797, 4.043, 5.473], [3.679, 2.319, 12.132], [3.434, 2.932, 5.765], [8.697, 0.699, 14.514], [5.918, 7.465, 7.242], [4.088, 4.281, 7.864], [10.306, 6.548, 5.471], [6.239, 5.567, 13.965], [8.363, 1.619, 7.815], [0.286, 5.98, 8.61], [9.794, 1.129, 9.943], [2.669, 10.062, 6.315], [7.748, 2.915, 11.2], [9.507, 0.617, 8.437], [7.537, 9.067, 9.07], [5.611, 6.534, 8.535], [2.092, 7.518, 6.302], [8.942, 9.605, 8.542], [4.738, 3.371, 6.667], [10.246, 0.161, 12.39], [1.228, 9.939, 10.399], [7.131, 2.637, 8.205], [1.788, 3.089, 7.727], [8.302, 5.913, 12.191], [5.706, 2.26, 7.438], [6.842, 6.506, 6.305], [6.733, 3.8, 12.096], [6.846, 10.132, 10.075], [0.439, 0.704, 11.004], [6.689, 5.4, 12.484], [5.797, 6.102, 11.268], [1.923, 4.255, 12.654], [3.148, 8.255, 11.049], [5.511, 8.692, 12.033], [5.673, 0.779, 12.032], [4.061, 0.812, 11.762], [8.928, 5.314, 10.793], [1.808, 2.898, 6.089], [3.081, 8.616, 6.949], [0.455, 1.906, 15.479], [1.328, 8.665, 24.41], [8.363, -0.262, 20.738], [4.828, 8.663, 24.406], [-0.36, 6.796, 15.408], [-0.431, 6.572, 20.3], [8.321, 7.621, 20.509], [3.079, 2.266, 23.972], [3.937, 2.974, 17.186], [3.237, 1.02, 20.265], [3.148, 5.313, 18.758], [1.263, 5.213, 20.684], [3.081, 3.735, 22.581], [6.58, 3.734, 22.59], [4.606, 3.847, 18.989], [1.337, 6.222, 24.355], [1.318, 0.148, 20.644], [-0.422, 3.738, 22.594], [6.578, 2.261, 23.977], [1.318, 4.753, 16.943], [4.867, 7.461, 20.027], [8.328, 6.221, 24.362], [8.478, 3.775, 18.993], [-0.601, 1.158, 20.344], [1.054, -0.23, 16.644], [-0.174, 2.99, 19.734], [1.939, 7.853, 17.37], [1.332, 3.414, 24.402], [6.582, 1.009, 22.391], [8.228, 8.92, 18.849], [3.087, 6.264, 22.396], [-0.429, 1.012, 22.396], [-0.44, 7.888, 18.532], [4.831, 4.853, 22.878], [-0.424, 8.984, 22.596], [6.581, 6.262, 22.4], [-0.519, 5.321, 18.632], [3.077, 8.984, 22.59], [8.326, 3.413, 24.41], [1.367, 4.076, 18.848], [3.174, 6.543, 20.337], [3.08, 7.515, 23.983], [1.263, 9.236, 18.629], [-0.422, 7.517, 23.99], [8.328, 4.854, 22.886], [2.801, 2.922, 19.808], [4.83, 0.97, 24.342], [6.579, 7.514, 23.986], [3.077, 1.009, 22.39], [5.106, 2.056, 19.686], [6.581, 8.981, 22.592], [4.83, 6.22, 24.356], [0.444, 6.534, 17.057], [-0.423, 2.266, 23.98], [4.773, -0.19, 20.822], [4.829, 10.097, 22.873], [-0.42, 6.264, 22.404], [8.326, 8.665, 24.414], [1.327, 10.101, 22.879], [4.826, 3.412, 24.403], [6.607, 6.395, 20.069], [8.645, 9.76, 16.782], [6.717, 10.201, 18.633], [8.0, 2.188, 20.08], [1.327, 0.974, 24.347], [8.327, 10.101, 22.88], [6.516, 0.761, 20.237], [1.332, 4.854, 22.88], [3.6, 7.726, 13.728], [8.325, 0.971, 24.353], [1.28, 2.153, 17.85], [4.818, 4.99, 20.752], [6.553, 4.605, 18.781], [1.118, 8.74, 14.082], [3.471, 5.287, 14.642], [1.531, 7.793, 20.159], [5.995, 2.495, 14.538], [2.569, 1.454, 16.676], [7.081, 7.377, 18.35], [8.722, 2.573, 17.306], [8.411, 5.083, 20.688], [10.162, 4.28, 14.074], [3.776, 0.667, 15.576], [9.683, 0.865, 16.469], [4.754, 8.588, 17.211], [2.942, 0.033, 18.498], [7.637, 7.758, 14.824], [-0.473, 0.018, 18.722], [9.166, 3.727, 11.033]]}, "run_times": ["melt and quench of 2 cells with the learned potential PET-MAD, 64 runs (161 atoms): 2,244 to 7,553 s each on 4 vCPUs (AMD EPYC, Intel Xeon).", "r²SCAN relaxation, 122 runs (161 atoms): 326 to 2,683 s each on 16 vCPUs (AMD EPYC, Intel Xeon).", "HSE06 single point, 2 runs (161 atoms): 611 to 837 s each on 16 vCPUs (AMD EPYC)."]}